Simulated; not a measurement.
{"formula": "Ag3TaSe3S", "space_group": "R3m", "property": "Pockels effect", "method": {"name": "r²SCAN perturbation theory for χ⁽²⁾, the Raman tensors and the Born charges, and r²SCAN+rVV10 finite displacements for the vibrations at Γ, in a clamped cell at 0 K and at low optical frequency", "program": "The DFT code, with our own scripts for combining those by Veithen, Gonze and Ghosez's formula", "known_error": "In our tests on ten bulk crystals with gaps over 1.5 eV in r²SCAN, a main entry was typically 16% from the measured one and 0.6 to 1.3 times it, but three or four times off against films of AlN and GaN, and other entries were rougher."}, "notes": ["r is in Voigt's notation, with x along a and z along c. Symmetry gives the entries that aren't listed, and all change sign in the inverted crystal.", "Each largest value is over all polarisations of the light and directions of the field. The field's sense, which isn't given, is the one that makes r positive, and its parts' signs follow that.", "A field E changes the refractive index n by −n³rE/2.", "The values leave out spin–orbit coupling.", "The remaining notes are on the crystal's structure and ground state.", "r²SCAN+rVV10 puts Cu's and Ag's filled d levels too high, so such a compound's gap is typically 0.6 to 1.1 eV too narrow, and can close."], "structure": {"cell": {"a": 8.52, "c": 10.894}, "sites": [["Ag", "9b", 0.1667, 0.8333, 0], ["Ta", "3a", 0, 0, 0.1669], ["Se", "9b", 0.1588, 0.8412, 0.2408], ["S", "3a", 0, 0, 0.9541]], "relaxed_in": "r²SCAN+rVV10", "starting_structure": "a guess, made by putting other elements into another crystal's structure, and relaxing or resizing it with learned potentials"}, "values": {"largest_r_pm_per_V": 0.48, "largest_n3r_pm_per_V": 5.33, "largest_n3r_over_the_permittivity_along_the_field_pm_per_V": 1.0, "of_the_largest_r": {"light_polarised": "at θ = 84° from z and φ = −30° from x", "field": "at θ = 71° from z and φ = 150° from x", "electrons_part_pm_per_V": 0.6, "ions_part_pm_per_V": -0.12, "clamped_permittivity_along_the_field": 5.36, "vibrations_that_give_most": [{"frequency_cm-1": 103, "part_pm_per_V": -0.2, "kinetic_energy": "48% on Ag, 30% on Se and 21% on Ta"}, {"frequency_cm-1": 262, "part_pm_per_V": -0.14, "kinetic_energy": "76% on S and 11% on Ta"}, {"frequency_cm-1": 236, "part_pm_per_V": 0.12, "kinetic_energy": "86% on Se and 12% on Ta"}]}, "r_pm_per_V": {"r22": -0.45, "r33": 0.37, "r13": 0.16, "r51": -0.04}, "electrons_parts_pm_per_V": {"r22": -0.64, "r33": 0.65, "r13": -0.06, "r51": -0.06}, "ions_parts_pm_per_V": {"r22": 0.2, "r33": -0.28, "r13": 0.21, "r51": 0.02}, "refractive_indices_for_light_polarised": {"across c": 2.237, "along c": 2.265}}, "ground_state": {"method": "r²SCAN+rVV10", "program": "dft", "energy_above_hull_meV_per_atom": 37, "magnetic_order": "none"}, "notes_on_the_results": {"notes": ["The electrons' response keeps r²SCAN's own gap, which is about 1.9 eV on its k-mesh, though a mesh can miss the band edges. The cell is clamped, as above its acoustic resonances, so the part that a piezoelectric strain adds is left out.", "The product n³r is largest for about the same light and field as r.", "The ratio of n³r to the clamped permittivity along the field is largest for about the same light and field as r."]}, "run_times": {"this_property": ["r²SCAN DFPT Raman tensors and χ⁽²⁾ with their ground state (8 atoms, 4×4×4 k-mesh, 6×6×6 k-mesh for the density and further k-points of its own for the field's response): 3.2 min on 16 vCPUs (Intel Xeon).", "r²SCAN+rVV10 finite-difference Γ-point phonons with their ground state (8 atoms, 80 k-points): 51 s on 16 vCPUs (AMD EPYC).", "r²SCAN DFPT permittivity and Born charges with their ground state (8 atoms, 80 k-points, further k-points of its own for the field's response): 20 s on 16 vCPUs (AMD EPYC).", "Together these used 71 vCPU-minutes."]}}